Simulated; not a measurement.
{"formula": "K3Ag2MnBr9", "space_group": "P-3m1", "property": "band gap", "method": {"name": "HSE06, without phonons or spin–orbit coupling", "program": "dft", "known_error": "In our tests HSE06 left no gap in two magnets that are measured to have one of about 1 eV or more."}, "notes": ["The calculation keeps the crystal's symmetry, so it could miss a gap that needs orbitals or charges to order, or atoms to pair.", "The remaining notes are on the crystal's structure and ground state.", "r²SCAN+U+rVV10 can choose the wrong magnetic order, or give one to a crystal that really has none."], "caution": "The crystal's structure or ground state is in some doubt; see the notes after the results.", "values": {"band_gap_eV": 0.0, "sizes_of_the_largest_moments_within_atomic_spheres_μB": {"Mn": 4.34}}, "structure": {"cell": {"a": 7.479, "c": 9.215}, "sites": [["K", "1a", 0, 0, 0], ["K", "2d", "1/3", "2/3", 0.33], ["Ag", "2d", "1/3", "2/3", 0.8331], ["Mn", "1b", 0, 0, 0.5], ["Br", "3e", 0.5, 0, 0], ["Br", "6i", 0.1637, 0.8363, 0.6619]], "relaxed_in": "r²SCAN+U+rVV10 (U = 1.7 eV on Mn)", "starting_structure": "a calculated one from the Alexandria database"}, "ground_state": {"method": "r²SCAN+U+rVV10", "program": "dft", "energy_above_hull_meV_per_atom": 40, "band_gap_eV": 0.0, "magnetic_order": "antiferromagnetic"}, "notes_on_the_results": {"notes": ["The remaining notes are on the crystal's structure and ground state.", "The ground state's Fermi level lies about 0.6 eV below a gap of about 2.2 eV, with 4 holes between them for every 30 atoms.", "The crystal comes out as a metal with its U, which suits insulators: a U favours moments, and an order of charges or orbitals that would open a gap can be missed."]}, "run_times": {"this_property": ["HSE06 single point with band energies, 2 runs (30 atoms, 9 k-points, bands at 7 k-points, spin-polarised): 1.7 min each on 32 vCPUs (Intel Xeon).", "PBEsol+U single point, 2 runs (30 atoms, 4 k-points, spin-polarised): 7 to 9 s each on 4 vCPUs (Intel Xeon).", "PBEsol+U search for the lowest filling of the orbitals (30 atoms, 4 k-points, spin-polarised, light settings): 19 s on 4 vCPUs (Intel Xeon).", "Together these used 1.9 vCPU-hours."]}}